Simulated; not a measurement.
{"formula": "YSn2Ge", "space_group": "P4/mmm", "property": "Bader charges", "method": {"name": "r²SCAN, with Bader's analysis of the density", "program": "our DFT code", "known_error": "In our tests on over 100 crystals, our DFT code's and VASP's mean charges of an element differed by 0.01 e in the median, and by about 0.3 e at most, in perchlorates, where our DFT code's match a calculation with all the electrons."}, "notes": ["A Bader charge is not an oxidation state: in a salt it's usually smaller, and in an alloy it also counts how the atoms share the space.", "Our own script averages the atoms' charges, and gives any maximum of the density on a bond between two like atoms of a non-metal or metalloid to those atoms.", "Electrons between the atoms, as in an electride, count as an atom's unless the density has a maximum there.", "The values leave out spin–orbit coupling.", "The remaining notes are on the crystal's structure and ground state.", "r²SCAN puts grey tin, the reference for Sn, about 0.1 eV per atom too far below white tin, the metal (against the real difference in Mehl et al., arXiv:2010.07168). So a metal's formation energy can be about 0.1 eV too high for each Sn atom, as our fit to measured intermetallics also finds, with a wide scatter. That changes its energy above the hull only where elemental Sn is a competing phase."], "structure": {"cell": {"a": 4.447, "c": 4.837}, "sites": [["Y", "1a", 0, 0, 0], ["Sn", "2e", 0, 0.5, 0.5], ["Ge", "1c", 0.5, 0.5, 0]], "relaxed_in": "r²SCAN", "starting_structure": "a calculated one from the Alexandria database"}, "values": {"mean_charges_e": {"Y": 1.6, "Sn": -0.41, "Ge": -0.77}, "mean_basin_volumes_Å3": {"Y": 16.4, "Sn": 26.9, "Ge": 25.3}}, "ground_state": {"method": "r²SCAN", "program": "our DFT code", "energy_above_hull_meV_per_atom": 150, "magnetic_order": "none"}, "run_times": {"this_property": ["Our DFT code, r²SCAN single point with Bader charges (4 atoms, 2,178 k-points): 21 s on 4 vCPUs (AMD EPYC)."]}}